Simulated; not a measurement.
{"formula": "CaCu3Ga2Ru2O12", "space_group": "Pn-3", "property": "Bader charges", "method": {"name": "r²SCAN+U (U = 3 eV on Cu), with Bader's analysis of the density", "program": "our DFT code", "known_error": "In our tests on over 100 crystals, our DFT code's and VASP's mean charges of an element differed by 0.01 e in the median, and by about 0.3 e at most, in perchlorates, where our DFT code's match a calculation with all the electrons."}, "notes": ["A Bader charge is not an oxidation state: in a salt it's usually smaller, and in an alloy it also counts how the atoms share the space.", "Our own script averages the atoms' charges, and gives any maximum of the density on a bond between two like atoms of a non-metal or metalloid to those atoms.", "The remaining notes are on the crystal's structure and ground state.", "r²SCAN+U can choose the wrong magnetic order, or give one to a crystal that really has none.", "Where Cu is beyond divalent, the gap and the moments can be false: r²SCAN with a U gave both to LaCuO₃, whose films are paramagnetic metals (Wang et al., arXiv:2504.07369, 2025)."], "caution": "The crystal's structure or ground state is in some doubt; see the notes after the results.", "structure": {"origin_choice": 2, "cell": {"a": 7.373}, "sites": [["Ca", "2a", 0.25, 0.25, 0.25], ["Cu", "6d", 0.25, 0.75, 0.75], ["Ga", "4b", 0, 0, 0], ["Ru", "4c", 0.5, 0.5, 0.5], ["O", "24h", 0.0548, 0.5726, 0.7516]], "relaxed_in": "r²SCAN+U (U = 3 eV on Cu)", "starting_structure": "a calculated one from the Alexandria database"}, "values": {"mean_charges_e": {"Ca": 1.62, "Cu": 1.22, "Ga": 2.04, "Ru": 2.12, "O": -1.13}, "mean_basin_volumes_Å3": {"Ca": 10.9, "Cu": 9.4, "Ga": 6.8, "Ru": 9.6, "O": 10.7}}, "ground_state": {"method": "r²SCAN+U", "program": "our DFT code", "energy_above_hull_meV_per_atom": 0, "magnetic_order": "ferrimagnetic"}, "notes_on_the_results": {"notes": ["The remaining notes are on the crystal's structure and ground state.", "The crystal has moments on Ru, which has no U, and in our tests on such compounds the gap in r²SCAN+U was typically a third of HSE06's.", "The ground state leaves out spin–orbit coupling, which is strong on Ru, and can change or remove the moments, and with them the order and any gap."]}, "run_times": {"this_property": ["Our DFT code, r²SCAN+U single point with Bader charges (40 atoms, 5×5×5 k-mesh, spin-polarised): 80 s on 16 vCPUs (Intel Xeon)."]}}